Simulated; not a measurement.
{"formula": "Sc3MoO6", "space_group": "R-3", "property": "lattice thermal conductivity", "of": {"temperature_K": 600}, "method": {"name": "the phonons' Boltzmann equation with three-phonon, four-phonon and isotope scattering but none by spins, and wave-like tunnelling between branches, on forces from r²SCAN+U", "program": "Our DFT code, phono3py 4.13 and FourPhonon 1.3, with our own scripts for the force constants", "known_error": "In our test of r²SCAN near 300 K on 44 crystals that are bonded in three dimensions, it lay typically 13% above single crystals' measured values and 50% above polycrystals', and one in ten was off by a factor of 2. None of those was a metal or a magnet, or held hydrogen."}, "notes": ["The crystal is taken as perfectly ordered, and any mixing of its elements on one kind of site, as in a solid solution, would usually lower the conductivity, and greatly if their masses differ widely.", "The conductivity is a mean over directions, for the perfect lattice as it is at 0 K, whether or not that survives to this temperature.", "The force constants were fitted to the forces in 36 randomly displaced supercells, with Born charges found by perturbation theory in our DFT code with PBEsol+U, on the crystal as relaxed in that, with a U of 4.38 eV on Mo.", "The strongest bonds set the cubic forces' share, which says little of a loosely held atom.", "The carriers' medians are weighted by the heat that each mode carries, and that of the free path needn't be the product of the other two. These medians follow whichever modes still carry the heat, so more scattering can raise them.", "Branches are counted from the lowest at each wavevector.", "The phonons' mesh has 375 wavevectors, and a listed mode's share of the heat is that of all its equivalent wavevectors together. The modes nearest Γ also stand for the longer waves that the mesh misses, so their shares, and those of the lowest frequencies, depend on the mesh.", "Tunnelling between branches is in the conductivity, and is left out of the shares of the heat and of the medians.", "The grains' walls are taken to scatter every phonon. The values by axis within one grain have the bulk crystal's tunnelling.", "An element's sites are numbered in the order in which the structure lists them.", "The heat capacity and the diffusivity too are the vibrations' alone.", "Wavevectors q are in the reciprocal axes of the conventional cell.", "The remaining notes are on the crystal's structure and ground state.", "In r²SCAN+U, our DFT code puts Mo₂O₃, of which our lists have no measured sample, 0.2 eV per Mo below a mixture of Mo and MoO₂, with the metal at its fitted energy. VASP, whose U acts on other orbitals, puts it 0.1 eV above. So the energy of a reaction in which trivalent Mo changes its valence is unsure by a few tenths of an eV per Mo, which can bear on the energy above the hull.", "The gap in r²SCAN+U may be too narrow, but a U on Mo or W can also open a gap in a crystal that is really a metal.", "r²SCAN+U can choose the wrong magnetic order, or give one to a crystal that really has none."], "structure": {"cell": {"a": 8.915, "c": 10.51}, "sites": [["Sc", "18f", 0.0404, 0.2658, 0.2083], ["Mo", "3a", 0, 0, 0], ["Mo", "3b", 0, 0, 0.5], ["O", "18f", 0.0213, 0.218, 0.4005], ["O", "18f", 0.0273, 0.1875, 0.8674]], "relaxed_in": "r²SCAN+U (U = 2.7 eV on Mo)", "starting_structure": "a calculated one from the Alexandria database"}, "values": {"conductivity_W_per_m_K": 6.1, "conductivity_by_axis_W_per_m_K": {"a": 6.0, "b": 6.0, "c": 6.2}, "isotopically_pure_conductivity_W_per_m_K": 6.1, "conductivity_in_100_nm_grains_W_per_m_K": 4.6, "conductivity_by_axis_within_one_100_nm_grain_W_per_m_K": {"a": 4.6, "b": 4.6, "c": 4.5}, "frequency_below_which_heat_is_carried_in_100_nm_grains_cm-1": {"50%": 96, "90%": 253}, "percent_of_heat_by_the_lowest_three_branches_in_100_nm_grains": 69, "lattice_thermal_diffusivity_mm2_per_s": 1.9, "isochoric_heat_capacity_MJ_per_m3_K": 3.19, "heat_carriers": {"median_free_path_nm": 26, "median_speed_km_per_s": 3.8, "median_lifetime_ps": 6.1, "percent_of_heat_capacity_that_carries_half_the_heat": 0.68}, "frequency_below_which_heat_is_carried_cm-1": {"50%": 83, "90%": 214}, "percent_of_heat_by_frequency_cm-1": {"0 to 50": 25, "50 to 100": 40, "100 to 150": 17, "150 to 200": 7, "200 to 250": 4, "250 to 300": 3, "over 300": 4}, "percent_of_heat_by_branch": {"1": 27, "2": 29, "3": 21, "4": 3, "5": 3, "6": 2, "7 to 60": 15}, "modes_that_carry_the_most_heat": [{"branch": 3, "at": "q = (1/5, 0, 0)", "equivalent_wavevectors": 6, "frequency_cm-1": 68, "speed_km_per_s": 7.7, "lifetime_ps": 9.2, "percent_of_heat": 5.7}, {"branch": 2, "at": "q = (1/5, 0, 0)", "equivalent_wavevectors": 6, "frequency_cm-1": 38, "speed_km_per_s": 4.3, "lifetime_ps": 23, "percent_of_heat": 4.5}, {"branch": 1, "at": "q = (1/5, 0, 0)", "equivalent_wavevectors": 6, "frequency_cm-1": 35, "speed_km_per_s": 4.0, "lifetime_ps": 24, "percent_of_heat": 4.0}, {"branch": 3, "at": "q = (0, 1/5, 1/5)", "equivalent_wavevectors": 6, "frequency_cm-1": 86, "speed_km_per_s": 7.7, "lifetime_ps": 7.4, "percent_of_heat": 3.6}, {"branch": 2, "at": "q = (0, 0, 1/5)", "equivalent_wavevectors": 2, "frequency_cm-1": 26, "speed_km_per_s": 4.0, "lifetime_ps": 72, "percent_of_heat": 3.0}, {"branch": 1, "at": "q = (0, 0, 1/5)", "equivalent_wavevectors": 2, "frequency_cm-1": 26, "speed_km_per_s": 4.0, "lifetime_ps": 72, "percent_of_heat": 3.0}, {"branch": 2, "at": "q = (1/5, 0, 1/5)", "equivalent_wavevectors": 6, "frequency_cm-1": 47, "speed_km_per_s": 4.3, "lifetime_ps": 18, "percent_of_heat": 2.7}, {"branch": 3, "at": "q = (1/5, 0, 1/5)", "equivalent_wavevectors": 6, "frequency_cm-1": 84, "speed_km_per_s": 7.5, "lifetime_ps": 5.8, "percent_of_heat": 2.7}], "heat_capacity_weighted_anharmonic_linewidth_percent_of_frequency": 2.8, "cubic_forces_at_classical_thermal_displacements_percent_of_harmonic": 21, "four_phonon_percent_of_heat_carrying_phonons_scattering": 5, "tunnelling_percent_of_conductivity": 14}, "ground_state": {"method": "r²SCAN+U", "program": "our DFT code", "energy_above_hull_meV_per_atom": 18, "magnetic_order": "antiferromagnetic"}, "notes_on_the_results": {"notes": ["The forces are those of the antiferromagnetic state that was calculated, at 0 K. Its spins then have less symmetry than the crystal, so the fit averages the force constants over their domains, and misses the harmonic forces by 0.2%. Heat that the spins carry is left out, and so is their scattering of phonons. That scattering would lower the lattice's part, above all where the spins are disordered. In our test at 300 K, MnF₂, MnO and MnTe, and NiO and Fe₂O₃ with a U, came out at 0.7 to 1.4 times their measured conductivities, but Cr₂O₃ at 3.4 times.", "The conductivity would be 5% higher without four-phonon scattering, and unchanged in the relaxation-time approximation.", "Our own correction for the longest sound waves, which phono3py's mesh samples poorly, gives 13% of the conductivity.", "Tunnelling isn't calculated again for the mean values without four-phonon scattering, with one isotope of each element and in grains, but is held at 0.86 W/(m K).", "By the fitted force constants, the lowest optical mode at Γ is 140 cm⁻¹, with 41% of its kinetic energy on Mo (32% on Mo1), 33% on Sc and 26% on O (15% on O2 and 11% on O1); and the lowest mode of the waves that double the cell, at q = (1/2, 0, 1/2), is 95 cm⁻¹, with 38% of its kinetic energy on Sc, 37% on Mo (37% on Mo2) and 25% on O (19% on O1).", "A separate calculation of its harmonic spectrum, by frozen waves, found no imaginary mode at its own wavevectors."]}, "run_times": {"this_property": ["Drawing of randomly displaced supercells: 3 s on 4 vCPUs (Intel Xeon).", "Our DFT code, r²SCAN+U single point, 40 runs (spin-polarised): from 24 s (120 atoms, 2 k-points) to 2.9 min (160 atoms, 2×2×2 k-mesh) on 16 vCPUs (AMD EPYC), summing to 49 min.", "Our DFT code, PBEsol+U single point (40 atoms, 3×3×3 k-mesh, spin-polarised): 39 s on 4 vCPUs (AMD EPYC).", "Our DFT code, PBEsol+U single point (40 atoms, 98 k-points, spin-polarised): 30 s on 16 vCPUs (AMD EPYC).", "Our DFT code, PBEsol+U relaxation (40 atoms, 3×3×3 k-mesh, spin-polarised, 5 steps): 21 s on 16 vCPUs (AMD EPYC).", "Our DFT code, PBEsol+U single point with band energies, 2 runs (40 atoms, 98 k-points, spin-polarised): 47 s (bands at 21 k-points) and 69 s (bands at 43 k-points) on 16 vCPUs (AMD EPYC).", "Our DFT code, PBEsol+U DFPT permittivity and Born charges with their ground state (40 atoms, 50 k-points, 144-point k-mesh for the field's response in a reduced basis, spin-polarised): 22 min on 32 vCPUs (Intel Xeon).", "phono3py and FourPhonon, phonon Boltzmann transport with three-phonon scattering and randomly sampled four-phonon processes, after a fit of force constants to given forces (20 atoms, 375 three-phonon q-points): 4.9 min on 16 vCPUs (Intel Xeon).", "Together these used 27 vCPU-hours."]}}